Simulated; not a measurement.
{"formula": "Hf2ZnAl5", "space_group": "Pbam", "property": "plasma frequency and Fermi velocity", "method": {"name": "r²SCAN", "program": "The DFT code and BoltzTraP2 26.3.1", "known_error": "In our tests on 28 metals, its plasma frequencies missed the measured ones by 13% in the median and were mostly too high, most of all in the magnets Fe and FeSn, at 1.7 and 2.6 times the measured."}, "notes": ["BoltzTraP2 interpolated the bands from 2376 irreducible k-points. The sums over the Fermi surface are at 300 K, without spin–orbit coupling. The plasma frequency is Drude's, unscreened. All electrons are taken to have one mean free path λ, which isn't calculated. Correlations that make electrons heavier are left out."], "values": {"plasma_frequency_eV": 5.25, "rms_fermi_velocity_1e5_m_per_s": 7.69, "resistivity_times_mean_free_path_1e-16_ohm_m2": 15.1, "lowest_plasma_frequency_eV": 5.17, "highest_plasma_frequency_eV": 5.38, "resistivity_times_mean_free_path_along_best_axis_1e-16_ohm_m2": 14.9, "resistivity_times_mean_free_path_along_worst_axis_1e-16_ohm_m2": 15.4}, "structure": {"cell": {"a": 5.713, "b": 11.412, "c": 4.055}, "sites": [["Hf", "4g", 0.2452, 0.373, 0], ["Zn", "2b", 0, 0, 0.5], ["Al", "2d", 0, 0.5, 0.5], ["Al", "4g", 0.2447, 0.1228, 0], ["Al", "4h", 0.0022, 0.7519, 0.5]], "relaxed_in": "r²SCAN", "starting_structure": "a calculated one from the Alexandria database"}, "ground_state": {"method": "r²SCAN", "program": "dft", "energy_above_hull_meV_per_atom": 9, "magnetic_order": "none"}, "notes_on_the_results": {"notes": ["The plasma frequency is 5.38 eV along a, 5.19 along b and 5.17 along c, with a root mean square of 5.25. On their own k-mesh, these sums have 0.29 states per eV and atom at the Fermi level.", "The resistivity times λ is 14.9 × 10⁻¹⁶ Ω m² along b, 15.1 along c and 15.4 along a, with a harmonic mean of 15.1."]}, "run_times": {"this_property": ["r²SCAN single point with band energies, 10 runs (16 atoms, 180 k-points): from 13 s (bands at 64 k-points) to 48 s (bands at 1,188 k-points) on 16 vCPUs (AMD EPYC), summing to 4.3 min.", "BoltzTraP2, band interpolation and Boltzmann transport, 5 runs (16 atoms, 10 bands): from 9 s (64 irreducible k-points) to 44 s (2,376 irreducible k-points) on 4 vCPUs (AMD EPYC), summing to 90 s.", "Together these used 74 vCPU-minutes."]}}